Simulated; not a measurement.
{"formula": "C13H13BrO4S", "space_group": "P-1", "property": "refractive index and optical absorption", "method": {"name": "r²SCAN+rVV10 by independent particles, moved to HSE06's gap, without excitons, local fields, phonons or spin–orbit coupling", "program": "dft", "known_error": "In our tests on three crystals of molecules or rare-gas atoms the refractive index was 6 to 9% too high, partly because their relaxed cells are denser than the measured ones."}, "notes": ["Local fields, which are strong in a molecule or a molecular ion, would lower the index most along its bonds, and can halve the birefringence, though they hardly changed a carbonate's.", "The onsets rest on HSE06's gap, which is too narrow in such crystals, and leave out excitons, which lower a real edge and so take back much of that error, or reverse it. In our two tests, that gap lay 0.3 and 0.4 eV above the measured edge of absorption.", "Coordinates of k are in the reciprocal axes of the conventional cell.", "The remaining notes are on the crystal's structure and ground state.", "In a crystal of molecules, the gap in r²SCAN+rVV10 was typically 35 to 45% narrower than by G₀W₀ in our tests."], "structure": {"cell": {"a": 8.364, "b": 9.436, "c": 9.757, "alpha": 69.28, "beta": 78.01, "gamma": 65.7}, "sites": [["C", "2i", 0.0112, 0.258, 0.0127], ["C", "2i", 0.0193, 0.8741, 0.3021], ["C", "2i", 0.0324, 0.2266, 0.5703], ["C", "2i", 0.0369, 0.723, 0.565], ["C", "2i", 0.1483, 0.9263, 0.314], ["C", "2i", 0.1643, 0.7762, 0.5768], ["C", "2i", 0.2158, 0.8771, 0.4501], ["C", "2i", 0.2378, 0.0294, 0.2157], ["C", "2i", 0.3488, 0.0359, 0.2957], ["C", "2i", 0.3822, 0.3061, 0.2062], ["C", "2i", 0.4089, 0.5543, 0.1818], ["C", "2i", 0.4643, 0.3929, 0.7787], ["C", "2i", 0.471, 0.1228, 0.2592], ["H", "2i", -0.0102, 0.6446, 0.6605], ["H", "2i", 0.0011, 0.6574, 0.93], ["H", "2i", 0.0077, 0.6772, 0.1034], ["H", "2i", 0.0393, 0.0877, 0.8003], ["H", "2i", 0.08, 0.8057, 0.9409], ["H", "2i", 0.22, 0.7411, 0.6799], ["H", "2i", 0.2792, 0.5939, 0.2394], ["H", "2i", 0.3343, 0.437, 0.8344], ["H", "2i", 0.3923, 0.5993, 0.064], ["H", "2i", 0.4522, 0.4382, 0.6602], ["H", "2i", 0.4309, 0.9111, 0.8302], ["H", "2i", 0.4558, 0.9129, 0.6462], ["H", "2i", 0.512, 0.2601, 0.8135], ["O", "2i", 0.2445, 0.3805, 0.1479], ["O", "2i", 0.2315, 0.9768, 0.9734], ["O", "2i", 0.3363, 0.9449, 0.439], ["O", "2i", 0.4805, 0.3768, 0.227], ["S", "2i", 0.2327, 0.11, 0.0241], ["Br", "2i", 0.2099, 0.3003, 0.5791]], "relaxed_in": "r²SCAN+rVV10", "starting_structure": "a measured one from the Crystallography Open Database"}, "values": {"refractive_index_at_long_wavelengths": 1.75, "electronic_permittivity": 3.06, "refractive_index_at_589_nm": 1.79, "refractive_index_at_589_nm_by_polarisation": {"at 50° from b": 1.61, "at 31° from c": 1.8, "at 24° from a": 1.94}, "birefringence_at_long_wavelengths": 0.291, "birefringence_at_589_nm": 0.332, "abbe_number": 25, "onset_of_direct_absorption_at_1_per_μm_eV": 4.49, "onset_above_band_gap_eV": 0.1, "onset_of_direct_absorption_at_10_per_μm_eV": 4.62, "direct_absorption_at_589_nm_per_μm": 0, "efficiency_of_an_ideal_solar_cell_0.5_μm_thick_by_direct_absorption_percent": 0.0}, "ground_state": {"method": "r²SCAN+rVV10", "program": "dft", "energy_above_hull_meV_per_atom": 239, "magnetic_order": "none"}, "notes_on_the_results": {"notes": ["Every transition is moved up by 0.87 eV, which makes the least direct gap 4.48 eV, as in HSE06. The band gap in HSE06 is 4.39 eV, and without phonons nothing is absorbed between the two.", "The transition across r²SCAN+rVV10's least direct gap, at a point near k = (0.27, 0.26, −0.27), is weak: its Kane energy 2|p|²/m is 0.15 eV, as a mean over polarisations. The first transition at that point whose mean Kane energy is 1 eV or more lies 1.47 eV higher.", "Some polarisation reaches 1 per μm at 4.48 eV, and at 4.73 eV all of them do, a spread of 0.25 eV. The first polarisation lies at 24° from a and the last at 43° from b, 84° apart.", "Up to 11 eV, the mean ε₂, smoothed by 0.1 eV, has peaks of 2.9 at 4.9 eV, 3.3 at 5.9 eV, 2.0 at 7.9 eV and 2.7 at 9.4 eV."]}, "run_times": {"this_property": ["HSE06 single point with band energies (64 atoms, 8 k-points, bands at 5 k-points): 32 s on 32 vCPUs (Intel Xeon).", "r²SCAN+rVV10 single point with independent-particle optics (64 atoms, 36 k-points, 259 bands, k·p interpolation between the k-points): 94 s on 16 vCPUs (Intel Xeon).", "r²SCAN+rVV10 single point with independent-particle optics (64 atoms, 36 k-points, 1 k-point for the optics, 98 empty bands): 35 s on 16 vCPUs (Intel Xeon).", "Together these used 51 vCPU-minutes."]}}